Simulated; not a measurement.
{"material": "Si₀.₈₁₂₅Ge₀.₁₈₇₅/Si₀.₆₅₆₂₅Ge₀.₃₄₃₇₅ on Si₀.₇₅Ge₀.₂₅(001)", "family": "junctions of silicon, germanium and tin", "design": {"substrate": "Si0.75Ge0.25", "face": "001", "first": "Si0.8125Ge0.1875", "second": "Si0.65625Ge0.34375"}, "junction": "Si₀.₈₁₂₅Ge₀.₁₈₇₅/Si₀.₆₅₆₂₅Ge₀.₃₄₃₇₅ on Si₀.₇₅Ge₀.₂₅(001)", "substrate": "Si0.75Ge0.25", "face": "001", "method": "VASP. Each layer is strained to the substrate's lattice and relaxed in r²SCAN+rVV10. Its band edges are HSE06's, plus the shift that spin–orbit coupling gives the valence edge in r²SCAN. A superlattice of the two, relaxed in r²SCAN, lines them up. An alloy's conduction edge is the centre of its lowest unfolded valley. Its valence edge comes from the centre of its cell's three top levels, split again by the standard three-band formula, with its parents' calculated splitting under this strain and the cell's own strength of spin–orbit coupling.", "check_against_measurements": {"summary": "Against 19 measured junctions on (001), the barrier for holes missed by 0.10 eV on average, which passed narrowly. Most were measured by only one laboratory each, 17 have pure silicon as one side, and only three differ in tin, by up to 10%. The four barriers for electrons all join silicon to alloys with at most 35% germanium, so those in germanium-rich or tin alloys are unchecked, as are junctions of germanium with its tin alloys, the (110) face and the gaps.", "properties": {"barrier for holes": {"bar": "met", "least_change_taken_as_resolved": "0.2 eV"}, "barrier for electrons": {"bar": "missed, with only four measured junctions against the six needed, though those were 0.05 eV off on average", "least_change_taken_as_resolved": "0.2 eV"}}}, "limits": "The atoms are at rest and the interfaces abrupt. Each layer is taken as coherent and uniform, whether or not it could be grown so. This method's gaps are mostly too small, by up to about 0.3 eV in cubic III–V compounds, 0.5 in cubic II–VI ones and 0.9 in ZnO, so it can close a narrow gap that is really open. Against the centre of the top levels in cells of 256 atoms, in r²SCAN without spin–orbit coupling, an alloy's valence edge was mostly within 0.04 eV, but up to 0.12 too low in alloys of very unlike anions, whose highest, partly localised level lay up to 0.18 above it. The small cell also mixes the valleys, so the conduction edge can lie 0.3 eV above the cell's lowest level, and is then uncertain by about 0.1.", "definition": "A barrier is the step in energy that a carrier meets in passing from the first layer into the second, as the mean of the superlattice's two interfaces. For electrons it is the second layer's conduction edge less the first's, and for holes the first layer's valence edge less the second's.", "barriers_eV": {"HSE06": {"electrons": 0.127, "holes": -0.116}, "HSE06 with spin–orbit coupling": {"electrons": 0.127, "holes": -0.138}}, "alignment_as_calculated": "of type II, with electrons in the first layer and holes in the second, whose edges lie 0.87 eV apart, though its smaller barrier is near enough to zero for the method's error to change the type", "first_layer": {"material": "Si0.8125Ge0.1875", "cell": "one special quasirandom structure of 32 atoms", "unstrained_a_by_Vegards_law_A": 5.473, "mean_strain_in_plane_percent": 0.24, "strain_along_growth_axis_percent": -0.35, "mean_tensile_stress_in_plane_GPa": 0.6, "mean_bond_lengths_A": {"Ge–Ge": 2.434, "Si–Ge": 2.391, "Si–Si": 2.359}, "band_gap_eV": {"HSE06": 1.032, "HSE06 with spin–orbit coupling": 1.007}, "HSE06_valleys_above_conduction_edge_eV": {"Δ": [0.07, 0.07, 0.0], "X": [0.16, 0.16, 0.12], "L": [0.88, 0.87, 0.87, 0.88], "Γ": [2.14]}, "splitting_of_top_two_valence_bands_from_its_parents_under_this_strain_eV": 0.022, "small_cells_own_highest_level_above_the_valence_edge_eV": 0.002, "structure_before_relaxing": {"cell_A": [[7.758, 0.0, 0.0], [0.0, 7.758, 0.0], [0.0, 0.0, 10.922]], "symbols": ["Si", "Si", "Si", "Si", "Si", "Si", "Ge", "Si", "Si", "Ge", "Si", "Si", "Si", "Si", "Si", "Si", "Si", "Ge", "Ge", "Si", "Si", "Si", "Si", "Ge", "Si", "Si", "Si", "Si", "Si", "Si", "Si", "Ge"], "positions_A": [[0.0, 0.0, 0.683], [1.94, 0.0, 2.048], [1.94, 1.94, 3.413], [0.0, 1.94, 4.778], [0.0, 0.0, 6.143], [1.94, 0.0, 7.509], [1.94, 1.94, 8.874], [0.0, 1.94, 10.239], [0.0, 3.879, 0.683], [1.94, 3.879, 2.048], [1.94, 5.819, 3.413], [0.0, 5.819, 4.778], [0.0, 3.879, 6.143], [1.94, 3.879, 7.509], [1.94, 5.819, 8.874], [0.0, 5.819, 10.239], [3.879, 0.0, 0.683], [5.819, 0.0, 2.048], [5.819, 1.94, 3.413], [3.879, 1.94, 4.778], [3.879, 0.0, 6.143], [5.819, 0.0, 7.509], [5.819, 1.94, 8.874], [3.879, 1.94, 10.239], [3.879, 3.879, 0.683], [5.819, 3.879, 2.048], [5.819, 5.819, 3.413], [3.879, 5.819, 4.778], [3.879, 3.879, 6.143], [5.819, 3.879, 7.509], [5.819, 5.819, 8.874], [3.879, 5.819, 10.239]]}, "structure_after_relaxing": {"cell_A": [[7.758, 0.0, 0.0], [0.0, 7.758, 0.0], [0.0, 0.0, 10.908]], "symbols": ["Si", "Si", "Si", "Si", "Si", "Si", "Ge", "Si", "Si", "Ge", "Si", "Si", "Si", "Si", "Si", "Si", "Si", "Ge", "Ge", "Si", "Si", "Si", "Si", "Ge", "Si", "Si", "Si", "Si", "Si", "Si", "Si", "Ge"], "positions_A": [[0.023, -0.006, 0.662], [1.932, -0.001, 2.056], [1.936, 1.916, 3.433], [0.024, 1.939, 4.801], [-0.003, -0.007, 6.13], [1.933, -0.028, 7.475], [1.914, 1.944, 8.838], [-0.024, 1.94, 10.235], [-0.023, 3.887, 0.662], [1.933, 3.879, 2.056], [1.936, 5.842, 3.432], [-0.003, 5.818, 4.776], [0.005, 3.885, 6.13], [1.933, 3.907, 7.475], [1.915, 5.815, 8.837], [0.003, 5.819, 10.209], [3.855, -0.007, 0.701], [5.825, -0.029, 2.039], [5.821, 1.964, 3.434], [3.855, 1.939, 4.803], [3.883, -0.008, 6.141], [5.827, -0.0, 7.49], [5.843, 1.936, 8.84], [3.905, 1.94, 10.239], [3.902, 3.888, 0.702], [5.825, 3.908, 2.041], [5.822, 5.796, 3.432], [3.882, 5.818, 4.777], [3.875, 3.886, 6.141], [5.827, 3.879, 7.49], [5.843, 5.823, 8.838], [3.875, 5.819, 10.209]]}}, "second_layer": {"material": "Si0.65625Ge0.34375", "cell": "one special quasirandom structure of 32 atoms", "unstrained_a_by_Vegards_law_A": 5.507, "mean_strain_in_plane_percent": -0.38, "strain_along_growth_axis_percent": 0.07, "mean_tensile_stress_in_plane_GPa": -0.4, "mean_bond_lengths_A": {"Ge–Ge": 2.431, "Si–Ge": 2.389, "Si–Si": 2.356}, "band_gap_eV": {"HSE06": 1.042, "HSE06 with spin–orbit coupling": 0.996}, "HSE06_valleys_above_conduction_edge_eV": {"Δ": [0.0, 0.0, 0.02], "X": [0.1, 0.11, 0.11], "L": [0.67, 0.65, 0.65, 0.67], "Γ": [1.98]}, "splitting_of_top_two_valence_bands_from_its_parents_under_this_strain_eV": 0.031, "small_cells_own_highest_level_above_the_valence_edge_eV": -0.001, "structure_before_relaxing": {"cell_A": [[7.758, 0.0, 0.0], [0.0, 7.758, 0.0], [0.0, 0.0, 11.054]], "symbols": ["Si", "Si", "Si", "Ge", "Si", "Si", "Si", "Si", "Ge", "Ge", "Ge", "Si", "Ge", "Si", "Si", "Si", "Si", "Ge", "Ge", "Si", "Si", "Si", "Si", "Ge", "Ge", "Si", "Ge", "Si", "Si", "Si", "Ge", "Si"], "positions_A": [[0.0, 0.0, 0.691], [1.94, 0.0, 2.073], [1.94, 1.94, 3.454], [0.0, 1.94, 4.836], [0.0, 0.0, 6.218], [1.94, 0.0, 7.599], [1.94, 1.94, 8.981], [0.0, 1.94, 10.363], [0.0, 3.879, 0.691], [1.94, 3.879, 2.073], [1.94, 5.819, 3.454], [0.0, 5.819, 4.836], [0.0, 3.879, 6.218], [1.94, 3.879, 7.599], [1.94, 5.819, 8.981], [0.0, 5.819, 10.363], [3.879, 0.0, 0.691], [5.819, 0.0, 2.073], [5.819, 1.94, 3.454], [3.879, 1.94, 4.836], [3.879, 0.0, 6.218], [5.819, 0.0, 7.599], [5.819, 1.94, 8.981], [3.879, 1.94, 10.363], [3.879, 3.879, 0.691], [5.819, 3.879, 2.073], [5.819, 5.819, 3.454], [3.879, 5.819, 4.836], [3.879, 3.879, 6.218], [5.819, 3.879, 7.599], [5.819, 5.819, 8.981], [3.879, 5.819, 10.363]]}, "structure_after_relaxing": {"cell_A": [[7.758, 0.0, 0.0], [0.0, 7.758, 0.0], [0.0, 0.0, 11.022]], "symbols": ["Si", "Si", "Si", "Ge", "Si", "Si", "Si", "Si", "Ge", "Ge", "Ge", "Si", "Ge", "Si", "Si", "Si", "Si", "Ge", "Ge", "Si", "Si", "Si", "Si", "Ge", "Ge", "Si", "Ge", "Si", "Si", "Si", "Ge", "Si"], "positions_A": [[0.033, 0.007, 0.656], [1.944, 0.021, 2.046], [1.969, 1.904, 3.448], [0.029, 1.909, 4.83], [0.003, -0.021, 6.23], [1.94, -0.007, 7.578], [1.919, 1.933, 8.924], [0.001, 1.915, 10.291], [-0.018, 3.873, 0.658], [1.939, 3.859, 2.097], [1.94, 5.859, 3.478], [0.0, 5.847, 4.858], [0.01, 3.901, 6.231], [1.963, 3.885, 7.609], [1.946, 5.826, 8.951], [0.028, 5.843, 10.318], [3.848, -0.02, 0.673], [5.816, -0.008, 2.016], [5.788, 1.953, 3.447], [3.85, 1.934, 4.851], [3.875, 0.006, 6.215], [5.818, 0.02, 7.552], [5.84, 1.925, 8.923], [3.879, 1.91, 10.296], [3.897, 3.902, 0.674], [5.82, 3.887, 2.068], [5.818, 5.805, 3.477], [3.879, 5.823, 4.879], [3.867, 3.872, 6.216], [5.794, 3.858, 7.583], [5.812, 5.833, 8.951], [3.851, 5.848, 10.323]]}}, "superlattice_before_relaxing": {"cell_A": [[7.758, 0.0, 0.0], [0.0, 7.758, 0.0], [0.0, 0.0, 32.894]], "symbols": ["Si", "Si", "Si", "Si", "Si", "Si", "Ge", "Si", "Si", "Ge", "Si", "Si", "Si", "Si", "Si", "Si", "Si", "Ge", "Ge", "Si", "Si", "Si", "Si", "Ge", "Si", "Si", "Si", "Si", "Si", "Si", "Si", "Ge", "Si", "Si", "Si", "Si", "Si", "Ge", "Si", "Si", "Si", "Ge", "Ge", "Si", "Si", "Si", "Si", "Si", "Si", "Si", "Si", "Ge", "Si", "Si", "Si", "Si", "Ge", "Ge", "Ge", "Si", "Ge", "Si", "Si", "Si", "Si", "Ge", "Ge", "Si", "Si", "Si", "Si", "Ge", "Ge", "Si", "Ge", "Si", "Si", "Si", "Ge", "Si", "Si", "Si", "Si", "Ge", "Ge", "Ge", "Ge", "Si", "Si", "Ge", "Ge", "Si", "Ge", "Si", "Ge", "Si"], "positions_A": [[0.023, 7.752, 0.662], [1.932, 7.758, 2.056], [1.936, 1.916, 3.433], [0.024, 1.939, 4.801], [7.755, 7.751, 6.13], [1.933, 7.731, 7.475], [1.914, 1.944, 8.838], [7.734, 1.94, 10.235], [7.735, 3.887, 0.662], [1.933, 3.879, 2.056], [1.936, 5.842, 3.432], [7.756, 5.818, 4.776], [0.005, 3.885, 6.13], [1.933, 3.907, 7.475], [1.915, 5.815, 8.837], [0.003, 5.819, 10.209], [3.855, 7.751, 0.701], [5.825, 7.729, 2.039], [5.821, 1.964, 3.434], [3.855, 1.939, 4.803], [3.883, 7.751, 6.141], [5.827, 7.758, 7.49], [5.843, 1.936, 8.84], [3.905, 1.94, 10.239], [3.902, 3.888, 0.702], [5.825, 3.908, 2.041], [5.822, 5.796, 3.432], [3.882, 5.818, 4.777], [3.875, 3.886, 6.141], [5.827, 3.879, 7.49], [5.843, 5.823, 8.838], [3.875, 5.819, 10.209], [0.023, 7.752, 11.569], [1.932, 7.758, 12.963], [1.936, 1.916, 14.341], [0.024, 1.939, 15.708], [7.735, 3.887, 11.57], [1.933, 3.879, 12.964], [1.936, 5.842, 14.34], [7.756, 5.818, 15.683], [3.855, 7.751, 11.609], [5.825, 7.729, 12.947], [5.821, 1.964, 14.342], [3.855, 1.939, 15.71], [3.902, 3.888, 11.609], [5.825, 3.908, 12.948], [5.822, 5.796, 14.34], [3.882, 5.818, 15.684], [0.033, 0.007, 17.018], [1.944, 0.021, 18.407], [1.969, 1.904, 19.81], [0.029, 1.909, 21.192], [0.003, 7.737, 22.592], [1.94, 7.751, 23.939], [1.919, 1.933, 25.286], [0.001, 1.915, 26.652], [7.741, 3.873, 17.019], [1.939, 3.859, 18.458], [1.94, 5.859, 19.84], [0.0, 5.847, 21.219], [0.01, 3.901, 22.593], [1.963, 3.885, 23.97], [1.946, 5.826, 25.313], [0.028, 5.843, 26.68], [3.848, 7.738, 17.034], [5.816, 7.75, 18.377], [5.788, 1.953, 19.809], [3.85, 1.934, 21.213], [3.875, 0.006, 22.576], [5.818, 0.02, 23.913], [5.84, 1.925, 25.285], [3.879, 1.91, 26.657], [3.897, 3.902, 17.036], [5.82, 3.887, 18.429], [5.818, 5.805, 19.839], [3.879, 5.823, 21.24], [3.867, 3.872, 22.577], [5.794, 3.858, 23.945], [5.812, 5.833, 25.313], [3.851, 5.848, 26.685], [0.033, 0.007, 28.04], [1.944, 0.021, 29.429], [1.969, 1.904, 30.832], [0.029, 1.909, 32.213], [7.741, 3.873, 28.041], [1.939, 3.859, 29.48], [1.94, 5.859, 30.862], [0.0, 5.847, 32.241], [3.848, 7.738, 28.056], [5.816, 7.75, 29.399], [5.788, 1.953, 30.83], [3.85, 1.934, 32.235], [3.897, 3.902, 28.058], [5.82, 3.887, 29.451], [5.818, 5.805, 30.861], [3.879, 5.823, 32.262]]}, "superlattice_after_relaxing": {"cell_A": [[7.758, 0.0, 0.0], [0.0, 7.758, 0.0], [0.0, 0.0, 32.894]], "symbols": ["Si", "Si", "Si", "Si", "Si", "Si", "Ge", "Si", "Si", "Ge", "Si", "Si", "Si", "Si", "Si", "Si", "Si", "Ge", "Ge", "Si", "Si", "Si", "Si", "Ge", "Si", "Si", "Si", "Si", "Si", "Si", "Si", "Ge", "Si", "Si", "Si", "Si", "Si", "Ge", "Si", "Si", "Si", "Ge", "Ge", "Si", "Si", "Si", "Si", "Si", "Si", "Si", "Si", "Ge", "Si", "Si", "Si", "Si", "Ge", "Ge", "Ge", "Si", "Ge", "Si", "Si", "Si", "Si", "Ge", "Ge", "Si", "Si", "Si", "Si", "Ge", "Ge", "Si", "Ge", "Si", "Si", "Si", "Ge", "Si", "Si", "Si", "Si", "Ge", "Ge", "Ge", "Ge", "Si", "Si", "Ge", "Ge", "Si", "Ge", "Si", "Ge", "Si"], "positions_A": [[0.027, 7.736, 0.713], [1.947, 7.754, 2.073], [1.944, 1.915, 3.443], [0.024, 1.939, 4.797], [7.753, 7.749, 6.123], [1.931, 7.73, 7.469], [1.913, 1.945, 8.831], [7.733, 1.942, 10.226], [7.749, 3.901, 0.699], [1.947, 3.882, 2.075], [1.949, 5.842, 3.448], [7.751, 5.817, 4.765], [0.003, 3.887, 6.123], [1.931, 3.908, 7.467], [1.914, 5.813, 8.829], [0.002, 5.817, 10.198], [3.851, 7.758, 0.68], [5.81, 7.737, 2.047], [5.814, 1.97, 3.44], [3.855, 1.939, 4.814], [3.886, 7.751, 6.146], [5.829, 7.758, 7.487], [5.845, 1.937, 8.832], [3.907, 1.942, 10.231], [3.887, 3.879, 0.667], [5.81, 3.9, 2.029], [5.809, 5.791, 3.425], [3.887, 5.817, 4.79], [3.877, 3.885, 6.146], [5.829, 3.879, 7.485], [5.844, 5.821, 8.83], [3.876, 5.816, 10.199], [0.024, 7.751, 11.548], [1.928, 7.758, 12.942], [1.932, 1.913, 14.32], [0.026, 1.913, 15.692], [7.731, 3.888, 11.56], [1.928, 3.879, 12.949], [1.93, 5.845, 14.316], [7.768, 5.845, 15.682], [3.854, 7.749, 11.594], [5.829, 7.724, 12.923], [5.826, 1.95, 14.324], [3.853, 1.916, 15.674], [3.907, 3.89, 11.607], [5.83, 3.911, 12.952], [5.829, 5.809, 14.34], [3.87, 5.843, 15.652], [0.03, 0.0, 17.054], [1.955, 0.015, 18.417], [1.973, 1.902, 19.819], [0.031, 1.908, 21.199], [0.001, 7.737, 22.598], [1.939, 7.751, 23.945], [1.919, 1.933, 25.288], [0.001, 1.915, 26.65], [7.749, 3.88, 17.054], [1.948, 3.867, 18.481], [1.949, 5.862, 19.86], [-0.003, 5.848, 21.224], [0.01, 3.902, 22.598], [1.963, 3.886, 23.976], [1.946, 5.826, 25.316], [0.029, 5.843, 26.68], [3.851, 7.753, 17.022], [5.806, 7.755, 18.393], [5.784, 1.956, 19.824], [3.849, 1.934, 21.228], [3.877, 0.007, 22.589], [5.819, 0.021, 23.92], [5.84, 1.925, 25.287], [3.879, 1.908, 26.658], [3.889, 3.886, 17.033], [5.811, 3.884, 18.437], [5.81, 5.804, 19.846], [3.882, 5.823, 21.26], [3.868, 3.871, 22.59], [5.795, 3.859, 23.951], [5.812, 5.835, 25.318], [3.849, 5.849, 26.688], [0.035, 0.009, 28.033], [1.936, 0.025, 29.433], [1.961, 1.91, 30.836], [0.024, 1.933, 32.231], [7.739, 3.871, 28.037], [1.938, 3.854, 29.47], [1.932, 5.85, 30.848], [0.007, 5.825, 32.253], [3.845, 7.739, 28.062], [5.823, 7.75, 29.394], [5.794, 1.95, 30.826], [3.854, 1.932, 32.222], [3.9, 3.902, 28.057], [5.822, 3.889, 29.451], [5.827, 5.809, 30.86], [3.872, 5.825, 32.235]]}, "run_times": ["r²SCAN+rVV10 relaxation of a strained layer in VASP, 2 runs (32 atoms): 953 to 1,042 s each on 16 vCPUs (AMD EPYC, Intel Xeon).", "r²SCAN and HSE06 levels of a strained layer in VASP, 2 runs (32 atoms): 538 to 1,163 s each on 16 vCPUs (AMD EPYC, Intel Xeon).", "r²SCAN levels of a strained layer, without and with spin–orbit coupling, in VASP, 2 runs (32 atoms): 410 to 426 s each on 16 vCPUs (AMD EPYC, Intel Xeon).", "r²SCAN relaxation of the superlattice in VASP (96 atoms): 544 s on 60 vCPUs (AMD EPYC)."]}